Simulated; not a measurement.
{"formula": "CoNi2Pd3", "space_group": "Pmmn", "property": "electric field gradients and quadrupole couplings", "method": {"name": "r²SCAN", "program": "our DFT code", "known_error": "In our tests on 74 crystals, none a known magnet or with a U, 83 quadrupole couplings lay typically 10% from the measured ones, but small ones can be far off, and in four salts with nearly degenerate d orbitals Fe's Mössbauer splittings were mostly 1.6 to 3 times too large."}, "notes": ["The gradients are for atoms at rest. Vzz is the tensor's principal value of largest size. A coupling is the size of eQVzz/h, for the isotope's tabulated quadrupole moment Q (Stone, IAEA, INDC(NDS)-0833, 2021). A site's number counts its element's sites in the structure's order.", "The gradient at Ni is less sure than the known error says. In our repeats of gradients over 0.3 × 10²¹ V/m² that passed our other checks, our DFT code's and VASP's sizes differed by over a quarter at 17 of 48 sites of Ni and 12 of 44 of Ir, against 4% of all others.", "The gradients are those of the magnetic state, whose order, uneven filling of the orbitals or slight distortion can give a site a gradient or an asymmetry that the structure's symmetry forbids. Where it makes a site's atoms differ, the largest is given. An NQR line leaves out the hyperfine field of that order, which would split it.", "The remaining notes are on the crystal's structure and ground state.", "r²SCAN puts the magnetic metals Cr, Fe and Co too low in energy beside many of their compounds, so one that has been made can seem unstable, most of all where that element is among its competing phases.", "r²SCAN can give a metal moments that are too large, or that the real one lacks, and can choose the wrong order."], "caution": "Some of these results are doubtful; see the notes after them.", "values": {"sites": {"Co": {"Vzz_1e21_V_per_m2": -2.89, "asymmetry": 0.69, "Vzz_axis": "along c", "isotope": "59Co", "quadrupole_coupling_size_MHz": 29.4, "highest_NQR_line_MHz": 5.98}, "Ni": {"Vzz_1e21_V_per_m2": -1.63, "asymmetry": 0.18, "isotope": "61Ni", "quadrupole_coupling_size_MHz": 6.4, "highest_NQR_line_MHz": 3.22}, "Pd1": {"Vzz_1e21_V_per_m2": 4.01, "asymmetry": 0.04, "isotope": "105Pd", "quadrupole_coupling_size_MHz": 64.0, "highest_NQR_line_MHz": 19.2}, "Pd2": {"Vzz_1e21_V_per_m2": 4.17, "asymmetry": 0.08, "isotope": "105Pd", "quadrupole_coupling_size_MHz": 66.5, "highest_NQR_line_MHz": 19.9}}}, "structure": {"origin_choice": 2, "cell": {"a": 2.662, "b": 13.103, "c": 4.532}, "sites": [["Co", "2a", 0.25, 0.25, 0.219], ["Ni", "4e", 0.25, 0.5839, 0.5958], ["Pd", "2b", 0.25, 0.75, 0.294], ["Pd", "4e", 0.25, 0.0827, 0.9051]], "relaxed_in": "r²SCAN", "starting_structure": "a calculated one from the Alexandria database"}, "ground_state": {"method": "r²SCAN", "program": "our DFT code", "energy_above_hull_meV_per_atom": 91, "magnetic_order": "ferromagnetic"}, "notes_on_the_results": {"notes": ["By Löwdin's projections, Co's d orbitals hold 7.60 electrons, and dxy + dx²−y² − (dxz + dyz)/2 − dz² is −0.06, with z along the axis of Vzz. These counts move charge from anions to cations, so they compare only between sites with like neighbours, and to about 0.03 electron. A positive imbalance makes Vzz more positive, but uneven p orbitals, which aren't counted, often outweigh it.", "The gradient at Pd1 and Pd2 is what is left of large parts that cancel. In our repeats of gradients over 0.3 × 10²¹ V/m² that passed our other checks, our DFT code's and VASP's sizes differed by over a quarter at 3 of 36 sites of Pd and 12 of 55 of Pt.", "At Ni, Pd1 and Pd2, a coarser mesh of k-points may change the gradient by up to a quarter, or by 0.04 × 10²¹ V/m² where it is small."]}, "run_times": {"this_property": ["Our DFT code, r²SCAN single point with electric field gradients, 2 runs (12 atoms, spin-polarised): 64 s (576 k-points) and 3.3 min (1,232 k-points) on 16 vCPUs (Intel Xeon).", "Our DFT code, r²SCAN single point (12 atoms, 576 k-points, spin-polarised): 2.0 min on 16 vCPUs (Intel Xeon).", "Together these used 1.7 vCPU-hours."]}}